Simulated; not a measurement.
{"formula": "HfCoSb", "space_group": "F-43m", "property": "point defect", "of": {"defect": "N on Sb's site"}, "method": {"name": "r²SCAN supercell at one k-point, searched from several starting structures in PBEsol, corrected for its size, and set against HSE06's band edges", "program": "VASP 6.6.1, with our DFT code for the band edges and the permittivity, and pydefect 0.10.1 for the correction"}, "notes": ["This method has missed carriers that trap themselves on low-spin Co in its oxides, so it may miss one on Co here, and a level near a band edge may in truth be deeper.", "N₂ is taken as no richer than at 1000 K and 1 bar, and all else is at 0 K.", "The remaining notes are on the crystal's structure and ground state.", "The gap in r²SCAN is typically 20 to 30% too narrow, by our tests."], "caution": "Some of these results are doubtful; see the notes after them.", "values": {"host_band_gap_eV": 1.48, "stable_charges": [2, -1, -2, -3, -4], "further_charges_may_be_stable": true, "transition_levels": [{"charges": "+2/-1", "above_valence_band_eV": 0.3, "below_conduction_band_eV": 1.17}, {"charges": "-1/-2", "above_valence_band_eV": 0.85, "below_conduction_band_eV": 0.63}, {"charges": "-2/-3", "above_valence_band_eV": 0.99, "below_conduction_band_eV": 0.49}, {"charges": "-3/-4", "above_valence_band_eV": 1.11, "below_conduction_band_eV": 0.36}], "formation_energy_with_fermi_level_at_valence_band_top_eV": {"+4": 6.21, "+2": 5.97, "+1": 6.29, "0": 6.65, "-1": 6.88, "-2": 7.73, "-3": 8.72, "-4": 9.83}, "formation_energy_with_fermi_level_in_mid_gap_eV": 6.14, "growth_for_these_energies": {"favours_the_defect": "most", "chemical_potentials_from_elements_at_0_K_eV": {"N": -2.0, "Sb": -0.19}, "in_equilibrium_with": ["elemental Co", "solid CoHf₂N₂ from our own calculations"]}, "unpaired_electrons": {"+2": 2, "-1": 1, "-2": 0, "-3": 1, "-4": 0}, "capture_of_a_carrier": {"charge_before": -2, "captures": "hole", "zero_phonon_line_eV": 0.85, "relaxation_energy_eV": 0.19, "mean_phonon_energy_meV": 24, "huang_rhys_factor": 7.6, "classical_barrier_to_nonradiative_capture_eV": 0.6, "emission_peak_if_radiative_eV": 0.66, "emission_width_at_300_K_eV": 0.24}}, "structure": {"cell": {"a": 6.028}, "sites": [["Hf", "4a", 0, 0, 0], ["Co", "4c", 0.25, 0.25, 0.25], ["Sb", "4b", 0.5, 0.5, 0.5]], "relaxed_in": "r²SCAN", "starting_structure": "a calculated one from the Open Quantum Materials Database"}, "ground_state": {"method": "r²SCAN", "program": "our DFT code", "energy_above_hull_meV_per_atom": 0, "magnetic_order": "none"}, "notes_on_the_results": {"notes": ["Charges from +4 to −4 were calculated, in a supercell of 48 atoms whose images lie 10.4 Å apart. There, at one mean-value k-point, away from Γ, VASP relaxed 39 defect structures with PBEsol, and then, with r²SCAN, the best at each charge that the defect held. A relaxation stops, often at its first step in the second functional, once it is predicted to gain under 4 meV more in the first or 8 meV in the second, and that gain is counted. One that runs out of steps may have up to 50 meV left. The size correction (after Kumagai and Oba) uses a static permittivity of 24.", "Aligned by the mean electrostatic potential, HSE06's valence-band top lies 0.14 eV below r²SCAN's, and its conduction-band bottom 0.04 eV above r²SCAN's, whose gap is 1.30 eV with the supercell's settings. These values leave out spin–orbit coupling, which narrows the ground state's gap by 0.03 eV. Unless it is said below, a deep level stays put while those edges move, so its depth changes by that edge's shift.", "The level (+2/−1) takes more than one electron at once, but there the charge +1 lies 0.02 eV higher and 0 lies 0.07 eV higher, so near that a negative U isn't shown.", "At a charge of −1, with one unpaired electron and 56% of the atoms' spin on one Co, it has 1 Co at 1.86 Å and 4 Hf at 1.95 to 2.62 Å, where Sb had 4 Co at 2.61 Å and 6 Hf at 3.01 Å (of which 2 Hf are now 3.94 Å away and 3 Co are now 3.16 to 3.28 Å away), and lies 1.1 Å off the site, and one Hf atom has moved 2.1 Å towards the defect's site. At a charge of +2, with two unpaired electrons and 64% of the atoms' spin on two Co, it has 2 Co at 1.86 Å and 5 Hf at 2.24 to 3.10 Å, where Sb had 4 Co at 2.61 Å and 6 Hf at 3.01 Å (of which 1 Hf is now 3.83 Å away and 2 Co are now 3.36 Å away), and lies 0.9 Å off the site. At a charge of −2, it has 1 Co at 1.86 Å and 4 Hf at 1.94 to 2.65 Å, where Sb had 4 Co at 2.61 Å and 6 Hf at 3.01 Å (of which 2 Hf are now 3.91 Å away and 3 Co are now 3.16 to 3.23 Å away), and lies 1.0 Å off the site, and one Hf atom has moved 2.1 Å towards the defect's site. At a charge of −3, with one unpaired electron, it has 1 Co at 1.87 Å and 4 Hf at 1.93 to 2.70 Å, where Sb had 4 Co at 2.61 Å and 6 Hf at 3.01 Å (of which 2 Hf are now 3.95 Å away and 3 Co are now 3.17 to 3.38 Å away), and lies 1.1 Å off the site, and one Hf atom has moved 2.0 Å towards the defect's site. At a charge of −4, it has 1 Co at 1.90 Å and 4 Hf at 1.92 to 3.03 Å, where Sb had 4 Co at 2.61 Å and 6 Hf at 3.01 Å (of which 2 Hf are now 4.01 Å away and 3 Co are now 3.14 to 3.62 Å away), and lies 1.2 Å off the site, and one Hf atom has moved 1.8 Å towards the defect's site.", "At a charge of 0 it or the atoms near it can rearrange, but the best such structure that was found misses being stable by 0.07 eV where it comes nearest: it has 3 Co at 2.40 to 2.55 Å and 3 Hf at 2.43 to 2.55 Å, where Sb had 4 Co at 2.61 Å and 6 Hf at 3.01 Å (of which 3 Hf are now 3.34 to 3.45 Å away and 1 Co is now 3.38 Å away), and lies 0.7 Å off the site.", "At a charge of −2 the defect can capture a hole from the valence-band top, which frees 0.85 eV. The atoms then move, by 2.5 amu^½ Å in mass-weighted distance, and give 0.19 eV to phonons, so the emission peaks at 0.66 eV. By the forces that set off that motion, the phonons' mean energy is 24 meV, and so the Huang–Rhys factor is 7.6. That makes the band 0.16 eV wide at half its height in the cold, and 0.24 eV at 300 K. The two states' parabolas cross 0.60 eV up, which is the classical barrier to capture without light. Any error in HSE06's gap passes into these energies. Stiff modes rule the phonons' mean energy, so the Huang–Rhys factor is a lower bound. In our tests in GaN, this method's emission peaks were 0.15 to 0.9 eV too low.", "These numbers aren't settled, and are only for information. With the Fermi level at the valence-band top, the formation energy came out at 6.02 eV at a charge of +3.", "At a charge of +4, where it isn't stable, the last carriers may be the band's own, which only so small a cell holds near the defect. The size correction reaches 1.9 eV, so the energy at a charge of −4 is less sure. The charges −2 and −3 are stable by 0.07 eV at most, which is within this method's error, so they may not all be stable. Each charge's spin was chosen at a k-point that splits degenerate levels, and in PBEsol unless another came close there, so a higher one may be the true one. An electron that might trap itself beside it wasn't sought. Only the nearest neighbours are listed, so longer bonds may be left out. HSE06 may make the gap of a non-magnetic compound of Co far too wide, as it does pyrite's by over 1 eV, so levels may lie nearer one edge or both than is given. The edges' error also passes into the formation energies of charged states, and of those with a shallow or localised carrier."], "on_the_method": {"known_error": "This sort of defect wasn't checked systematically, but donors' levels deeper than 0.1 eV were 0.4 eV from measured ones on average, and anion vacancies' 0.6 eV; formation energies were 0.5 eV off for Schottky and Frenkel pairs, nearly all in halides, and a like calculation of neutral oxygen vacancies was 0.8 eV off."}}, "run_times": {"this_property": ["Our DFT code, r²SCAN single point (3 atoms, 6×6×6 k-mesh): 4 s on 4 vCPUs (Intel Xeon).", "Our DFT code, HSE06 single point with band energies (3 atoms, 7×7×7 k-mesh, bands at 4 k-points): 31 s on 16 vCPUs (Intel Xeon).", "Our DFT code, r²SCAN single point with band energies (3 atoms, 7×7×7 k-mesh, bands at 4 k-points): 3 s on 4 vCPUs (Intel Xeon).", "Our DFT code, r²SCAN DFPT Γ-point phonons, permittivity and Born charges with their ground state (3 atoms, 7×7×7 k-mesh, further k-points of its own for the field's response): 13 s on 4 vCPUs (AMD EPYC).", "pydefect, finite-size charge corrections, 45 runs: 1 to 3 s each on 4 vCPUs, summing to 87 s.", "Its runs, timed or not, include those on the perfect crystal, and any on an element, but not those behind its hull of competing phases."]}}